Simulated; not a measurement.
{"material": "amorphous Hf₀.₆Y₀.₄O₁.₈ on 4H-SiC", "family": "amorphous insulators on GaN and silicon carbide", "design": {"channel": "4H-SiC", "host": "Hf", "guest": "Y", "share": 0.4, "nitrogen": 0}, "what": "one periodic stack of partly crystallised Hf₀.₆Y₀.₄O₁.₈ and 4H-SiC(0001), with two interfaces", "formula": "Hf21Y14C120H24O75Si120", "method": "Quenched from the melt with the learned potential PET-MAD, and partly relaxed in r²SCAN with the channel's inner planes held. The barriers use this stack's line-up, HSE06 edges for the channel, and dielectric-dependent PBE0 edges for the vibrating glass. The channel is two mirrored halves, whose backs are capped with hydrogen and face each other across a gap.", "check_against_measurements": {"summary": "Barriers for holes were compared with 18 photoemission values from three groups, mostly of simple oxides on GaN. A change of insulator within one group's values was 0.63 eV off, against 1.03 eV for predicting no change, but among the metal oxides alone it was hardly better than predicting no change. Barriers for electrons failed the same check (1.6 eV off, no better than no change), and oxynitrides, the interface's own dipole and the other properties are unchecked.", "properties": {"barrier for holes": {"bar": "missed, with an error in a change of 0.63 eV, where 0.5 was allowed and predicting no change gives 1.03", "least_change_taken_as_resolved": "0.65 eV"}}, "failed": {"barrier for electrons": "an error in a change of 1.63 eV, against a bar of 0.50 and 1.60 for predicting no change"}}, "known_limit": "Against 12 measured cases on GaN and SiC, ten of this method's conduction edges were within about 0.8 eV, as often high as low. MgO's was about 3 eV too low, and that of an oxide of Al and Ti 1.5 eV too high. So a change in the barrier for electrons between insulators was no better than predicting none.", "caveats": ["By our own rule, a cell is partly crystallised if its cations' strongest Bragg peak is over half a perfect crystal's. Glassy ones have 0.15 to 0.4 of it, and some lie between.", "The hybrid's gaps of these glasses can miss those of real films by about 2 eV either way. Silica's is 9.9 eV against a measured 8.9 (Afanas'ev and Stesmans, 2000), and MgO's barriers on GaN are 2.3 eV for holes and 0.1 for electrons, against a measured 1.2 and 2.8 (Supardan and colleagues, 2019)."], "against_photoemission": "This very pair wasn't compared. In the check's HfO₂ on 4H-SiC, the insulator's conduction edge over the channel's valence edge is 0.23 eV above one group's measured value, and the barrier for holes is 0.57 eV above one group's measured value. This design may miss by another amount.", "quench_ps": 13.8, "partly_crystallised": true, "strongest_bragg_peak_of_the_cations": 0.647, "barriers_ev": {"electrons": 0.397, "holes": 2.683}, "r2scan_gap_at_one_k_point_ev": 2.959, "largest_force_left_ev_angstrom": 0.115, "structure_from_learned_potential": {"lattice_angstrom": [[9.228, 5.328, 0.0], [-9.228, 5.328, 0.0], [0.0, 0.0, 44.453]], "sites_fractional": [["Si", 0.9989, 0.5005, 0.6172], ["Si", 0.1677, 0.832, 0.6165], ["Si", 0.0047, 0.0045, 0.6159], ["Si", 0.1666, 0.3347, 0.6165], ["Si", 0.3383, 0.6694, 0.6143], ["Si", 0.3324, 0.1667, 0.6164], ["Si", 0.5021, 0.5057, 0.6175], ["Si", 0.6757, 0.8399, 0.6169], ["Si", 0.4977, 0.9996, 0.616], ["Si", 0.6663, 0.3339, 0.6181], ["Si", 0.8364, 0.6711, 0.6193], ["Si", 0.8315, 0.167, 0.6172], ["C", 0.1669, 0.666, 0.6023], ["C", 0.3319, 0.9995, 0.6022], ["C", 0.169, 0.1692, 0.6018], ["C", 0.3349, 0.5014, 0.6018], ["C", 0.506, 0.8372, 0.6023], ["C", 0.5009, 0.3355, 0.6037], ["C", 0.6711, 0.6705, 0.6034], ["C", 0.8378, 0.0046, 0.6021], ["C", 0.6649, 0.1678, 0.6026], ["C", 0.8326, 0.5022, 0.6041], ["C", 0.0016, 0.8337, 0.6031], ["C", 0.9982, 0.3343, 0.6031], ["Si", 0.1662, 0.6662, 0.5598], ["Si", 0.3328, 0.9999, 0.5598], ["Si", 0.167, 0.1671, 0.5597], ["Si", 0.3337, 0.4999, 0.5598], ["Si", 0.5017, 0.8343, 0.5598], ["Si", 0.5002, 0.3337, 0.5605], ["Si", 0.6677, 0.6673, 0.5605], ["Si", 0.834, 0.0009, 0.5599], ["Si", 0.6663, 0.1671, 0.5601], ["Si", 0.8328, 0.5005, 0.5607], ["Si", 0.9998, 0.8329, 0.5603], ["Si", 0.9994, 0.3334, 0.5603], ["C", 0.1667, 0.5, 0.5458], ["C", 0.3333, 0.8333, 0.5458], ["C", 0.1667, 1.0, 0.5458], ["C", 0.3333, 0.3333, 0.5458], ["C", 0.5, 0.6667, 0.5458], ["C", 0.5, 0.1667, 0.5458], ["C", 0.6667, 0.5, 0.5458], ["C", 0.8333, 0.8333, 0.5458], ["C", 0.6667, 1.0, 0.5458], ["C", 0.8333, 0.3333, 0.5458], ["C", 0.0, 0.6667, 0.5458], ["C", 0.0, 0.1667, 0.5458], ["Si", 0.1667, 0.5, 0.5032], ["Si", 0.3333, 0.8333, 0.5032], ["Si", 0.1667, 1.0, 0.5032], ["Si", 0.3333, 0.3333, 0.5032], ["Si", 0.5, 0.6667, 0.5032], ["Si", 0.5, 0.1667, 0.5032], ["Si", 0.6667, 0.5, 0.5032], ["Si", 0.8333, 0.8333, 0.5032], ["Si", 0.6667, 1.0, 0.5032], ["Si", 0.8333, 0.3333, 0.5032], ["Si", 0.0, 0.6667, 0.5032], ["Si", 0.0, 0.1667, 0.5032], ["C", 0.1667, 0.6667, 0.489], ["C", 0.3333, 0.0, 0.489], ["C", 0.1667, 0.1667, 0.489], ["C", 0.3333, 0.5, 0.489], ["C", 0.5, 0.8333, 0.489], ["C", 0.5, 0.3333, 0.489], ["C", 0.6667, 0.6667, 0.489], ["C", 0.8333, 0.0, 0.489], ["C", 0.6667, 0.1667, 0.489], ["C", 0.8333, 0.5, 0.489], ["C", 0.0, 0.8333, 0.489], ["C", 0.0, 0.3333, 0.489], ["Si", 0.1667, 0.6667, 0.4465], ["Si", 0.3333, 0.0, 0.4465], ["Si", 0.1667, 0.1667, 0.4465], ["Si", 0.3333, 0.5, 0.4465], ["Si", 0.5, 0.8333, 0.4465], ["Si", 0.5, 0.3333, 0.4465], ["Si", 0.6667, 0.6667, 0.4465], ["Si", 0.8333, 0.0, 0.4465], ["Si", 0.6667, 0.1667, 0.4465], ["Si", 0.8333, 0.5, 0.4465], ["Si", 0.0, 0.8333, 0.4465], ["Si", 0.0, 0.3333, 0.4465], ["C", 1.0, 0.5, 0.4325], ["C", 0.1667, 0.8333, 0.4325], ["C", 0.0, 0.0, 0.4325], ["C", 0.1667, 0.3333, 0.4325], ["C", 0.3333, 0.6667, 0.4325], ["C", 0.3333, 0.1667, 0.4325], ["C", 0.5, 0.5, 0.4325], ["C", 0.6667, 0.8333, 0.4325], ["C", 0.5, 1.0, 0.4325], ["C", 0.6667, 0.3333, 0.4325], ["C", 0.8333, 0.6667, 0.4325], ["C", 0.8333, 0.1667, 0.4325], ["Si", 1.0, 0.5, 0.3899], ["Si", 0.1667, 0.8333, 0.3899], ["Si", 0.0, 0.0, 0.3899], ["Si", 0.1667, 0.3333, 0.3899], ["Si", 0.3333, 0.6667, 0.3899], ["Si", 0.3333, 0.1667, 0.3899], ["Si", 0.5, 0.5, 0.3899], ["Si", 0.6667, 0.8333, 0.3899], ["Si", 0.5, 1.0, 0.3899], ["Si", 0.6667, 0.3333, 0.3899], ["Si", 0.8333, 0.6667, 0.3899], ["Si", 0.8333, 0.1667, 0.3899], ["C", 0.1667, 0.6667, 0.3757], ["C", 0.3333, 0.0, 0.3757], ["C", 0.1667, 0.1667, 0.3757], ["C", 0.3333, 0.5, 0.3757], ["C", 0.5, 0.8333, 0.3757], ["C", 0.5, 0.3333, 0.3757], ["C", 0.6667, 0.6667, 0.3757], ["C", 0.8333, 0.0, 0.3757], ["C", 0.6667, 0.1667, 0.3757], ["C", 0.8333, 0.5, 0.3757], ["C", 0.0, 0.8333, 0.3757], ["C", 0.0, 0.3333, 0.3757], ["H", 0.1667, 0.6667, 0.3517], ["H", 0.3333, 0.0, 0.3517], ["H", 0.1667, 0.1667, 0.3517], ["H", 0.3333, 0.5, 0.3517], ["H", 0.5, 0.8333, 0.3517], ["H", 0.5, 0.3333, 0.3517], ["H", 0.6667, 0.6667, 0.3517], ["H", 0.8333, 0.0, 0.3517], ["H", 0.6667, 0.1667, 0.3517], ["H", 0.8333, 0.5, 0.3517], ["H", 0.0, 0.8333, 0.3517], ["H", 0.0, 0.3333, 0.3517], ["Si", 0.9981, 0.5015, 0.9994], ["Si", 0.1632, 0.828, 0.9998], ["Si", 0.0034, 0.0008, 0.9988], ["Si", 0.1739, 0.3381, 0.9998], ["Si", 0.3319, 0.6666, 0.9998], ["Si", 0.3308, 0.1668, 0.0008], ["Si", 0.5026, 0.5091, 0.0002], ["Si", 0.6677, 0.8408, 0.9994], ["Si", 0.4917, 0.9977, 0.9994], ["Si", 0.6647, 0.3342, 0.9996], ["Si", 0.83, 0.6681, 0.9989], ["Si", 0.8369, 0.1686, 0.9996], ["C", 0.1646, 0.6647, 0.0143], ["C", 0.328, 0.9984, 0.0142], ["C", 0.1664, 0.1682, 0.0144], ["C", 0.3355, 0.5037, 0.0146], ["C", 0.4978, 0.8347, 0.0136], ["C", 0.4995, 0.3364, 0.0134], ["C", 0.6684, 0.6728, 0.0141], ["C", 0.8371, 0.0034, 0.0137], ["C", 0.6655, 0.1661, 0.0126], ["C", 0.8315, 0.5009, 0.0134], ["C", 0.9986, 0.8323, 0.0131], ["C", 0.0025, 0.3365, 0.013], ["Si", 0.1662, 0.6662, 0.0566], ["Si", 0.3321, 0.9993, 0.0566], ["Si", 0.1663, 0.1667, 0.0566], ["Si", 0.3338, 0.5007, 0.0568], ["Si", 0.4995, 0.8335, 0.0563], ["Si", 0.5, 0.334, 0.0564], ["Si", 0.6672, 0.668, 0.0565], ["Si", 0.8342, 0.0006, 0.0563], ["Si", 0.6665, 0.1664, 0.056], ["Si", 0.8331, 0.5003, 0.0563], ["Si", 0.9996, 0.8332, 0.0561], ["Si", 0.0006, 0.334, 0.0562], ["C", 0.1667, 0.5, 0.0707], ["C", 0.3333, 0.8333, 0.0707], ["C", 0.1667, 1.0, 0.0707], ["C", 0.3333, 0.3333, 0.0707], ["C", 0.5, 0.6667, 0.0707], ["C", 0.5, 0.1667, 0.0707], ["C", 0.6667, 0.5, 0.0707], ["C", 0.8333, 0.8333, 0.0707], ["C", 0.6667, 1.0, 0.0707], ["C", 0.8333, 0.3333, 0.0707], ["C", 0.0, 0.6667, 0.0707], ["C", 0.0, 0.1667, 0.0707], ["Si", 0.1667, 0.5, 0.1133], ["Si", 0.3333, 0.8333, 0.1133], ["Si", 0.1667, 1.0, 0.1133], ["Si", 0.3333, 0.3333, 0.1133], ["Si", 0.5, 0.6667, 0.1133], ["Si", 0.5, 0.1667, 0.1133], ["Si", 0.6667, 0.5, 0.1133], ["Si", 0.8333, 0.8333, 0.1133], ["Si", 0.6667, 1.0, 0.1133], ["Si", 0.8333, 0.3333, 0.1133], ["Si", 0.0, 0.6667, 0.1133], ["Si", 0.0, 0.1667, 0.1133], ["C", 0.1667, 0.6667, 0.1275], ["C", 0.3333, 0.0, 0.1275], ["C", 0.1667, 0.1667, 0.1275], ["C", 0.3333, 0.5, 0.1275], ["C", 0.5, 0.8333, 0.1275], ["C", 0.5, 0.3333, 0.1275], ["C", 0.6667, 0.6667, 0.1275], ["C", 0.8333, 0.0, 0.1275], ["C", 0.6667, 0.1667, 0.1275], ["C", 0.8333, 0.5, 0.1275], ["C", 0.0, 0.8333, 0.1275], ["C", 0.0, 0.3333, 0.1275], ["Si", 0.1667, 0.6667, 0.1699], ["Si", 0.3333, 0.0, 0.1699], ["Si", 0.1667, 0.1667, 0.1699], ["Si", 0.3333, 0.5, 0.1699], ["Si", 0.5, 0.8333, 0.1699], ["Si", 0.5, 0.3333, 0.1699], ["Si", 0.6667, 0.6667, 0.1699], ["Si", 0.8333, 0.0, 0.1699], ["Si", 0.6667, 0.1667, 0.1699], ["Si", 0.8333, 0.5, 0.1699], ["Si", 0.0, 0.8333, 0.1699], ["Si", 0.0, 0.3333, 0.1699], ["C", 1.0, 0.5, 0.184], ["C", 0.1667, 0.8333, 0.184], ["C", 0.0, 0.0, 0.184], ["C", 0.1667, 0.3333, 0.184], ["C", 0.3333, 0.6667, 0.184], ["C", 0.3333, 0.1667, 0.184], ["C", 0.5, 0.5, 0.184], ["C", 0.6667, 0.8333, 0.184], ["C", 0.5, 1.0, 0.184], ["C", 0.6667, 0.3333, 0.184], ["C", 0.8333, 0.6667, 0.184], ["C", 0.8333, 0.1667, 0.184], ["Si", 1.0, 0.5, 0.2266], ["Si", 0.1667, 0.8333, 0.2266], ["Si", 0.0, 0.0, 0.2266], ["Si", 0.1667, 0.3333, 0.2266], ["Si", 0.3333, 0.6667, 0.2266], ["Si", 0.3333, 0.1667, 0.2266], ["Si", 0.5, 0.5, 0.2266], ["Si", 0.6667, 0.8333, 0.2266], ["Si", 0.5, 1.0, 0.2266], ["Si", 0.6667, 0.3333, 0.2266], ["Si", 0.8333, 0.6667, 0.2266], ["Si", 0.8333, 0.1667, 0.2266], ["C", 0.1667, 0.6667, 0.2408], ["C", 0.3333, 0.0, 0.2408], ["C", 0.1667, 0.1667, 0.2408], ["C", 0.3333, 0.5, 0.2408], ["C", 0.5, 0.8333, 0.2408], ["C", 0.5, 0.3333, 0.2408], ["C", 0.6667, 0.6667, 0.2408], ["C", 0.8333, 0.0, 0.2408], ["C", 0.6667, 0.1667, 0.2408], ["C", 0.8333, 0.5, 0.2408], ["C", 0.0, 0.8333, 0.2408], ["C", 0.0, 0.3333, 0.2408], ["H", 0.1667, 0.6667, 0.2648], ["H", 0.3333, 0.0, 0.2648], ["H", 0.1667, 0.1667, 0.2648], ["H", 0.3333, 0.5, 0.2648], ["H", 0.5, 0.8333, 0.2648], ["H", 0.5, 0.3333, 0.2648], ["H", 0.6667, 0.6667, 0.2648], ["H", 0.8333, 0.0, 0.2648], ["H", 0.6667, 0.1667, 0.2648], ["H", 0.8333, 0.5, 0.2648], ["H", 0.0, 0.8333, 0.2648], ["H", 0.0, 0.3333, 0.2648], ["O", 0.5622, 0.3725, 0.7833], ["Y", 0.6242, 0.616, 0.7472], ["Y", 0.654, 0.1302, 0.935], ["Y", 0.4387, 0.3471, 0.9331], ["Hf", 0.181, 0.6414, 0.6798], ["Hf", 0.4493, 0.8412, 0.8772], ["O", 0.0614, 0.8855, 0.7087], ["Hf", 0.9236, 0.8094, 0.8093], ["O", 0.1599, 0.8094, 0.9626], ["O", 0.1407, 0.9956, 0.8895], ["O", 0.3064, 0.6769, 0.8484], ["Hf", 0.0876, 0.0851, 0.7417], ["Y", 0.2599, 0.9872, 0.931], ["O", 0.7962, 0.3307, 0.9086], ["O", 0.1303, 0.3491, 0.852], ["O", 0.8089, 0.1583, 0.6536], ["O", 0.0184, 0.0061, 0.9619], ["O", 0.224, 0.7539, 0.7621], ["O", 0.2868, 0.2208, 0.7652], ["O", 0.1905, 0.3416, 0.9632], ["Y", 0.3342, 0.3607, 0.6822], ["O", 0.5081, 0.5255, 0.9634], ["O", 0.2521, 0.1544, 0.7115], ["O", 0.3163, 0.8334, 0.7049], ["O", 0.9876, 0.6558, 0.9066], ["O", 0.5217, 0.4177, 0.7193], ["O", 0.6852, 0.2941, 0.8421], ["O", 0.2833, 0.3152, 0.8959], ["O", 0.4724, 0.722, 0.7388], ["O", 0.3255, 0.1574, 0.6536], ["Hf", 0.8097, 0.1456, 0.7412], ["O", 0.347, 0.6825, 0.651], ["O", 0.9713, 0.6602, 0.7882], ["Hf", 0.7983, 0.9777, 0.8684], ["O", 0.8166, 0.6577, 0.9617], ["O", 0.0002, 0.5136, 0.6548], ["Hf", 0.1664, 0.6801, 0.8133], ["O", 0.9594, 0.9595, 0.8432], ["O", 0.1685, 0.3329, 0.6523], ["O", 0.824, 0.6093, 0.7355], ["O", 0.4725, 0.9989, 0.9629], ["O", 0.9715, 0.1477, 0.8889], ["O", 0.465, 0.6728, 0.8977], ["Hf", 0.2766, 0.9976, 0.6854], ["O", 0.3022, 0.825, 0.9077], ["Y", 0.7867, 0.4512, 0.806], ["Y", 0.8161, 0.4994, 0.6916], ["O", 0.7108, 0.7366, 0.7938], ["O", 0.1077, 0.8172, 0.8356], ["Y", 0.2529, 0.5529, 0.7492], ["O", 0.0244, 0.2287, 0.7564], ["O", 0.4165, 0.5247, 0.7792], ["O", 0.4707, 0.1268, 0.7058], ["O", 0.6131, 0.8549, 0.8436], ["O", 0.6733, 0.9882, 0.7682], ["O", 0.4341, 0.5115, 0.8373], ["Hf", 0.9777, 0.7879, 0.8745], ["O", 0.8467, 0.1726, 0.9621], ["O", 0.2715, 0.5312, 0.7004], ["Y", 0.6539, 0.7103, 0.9294], ["O", 0.328, 0.1651, 0.9637], ["O", 0.8449, 0.6815, 0.6572], ["Hf", 0.149, 0.1603, 0.8601], ["O", 0.1416, 0.4936, 0.9028], ["Y", 0.0121, 0.2902, 0.8053], ["Hf", 0.8709, 0.8706, 0.6839], ["Y", 0.518, 0.7651, 0.6882], ["Hf", 0.4551, 0.8987, 0.7496], ["Hf", 0.5158, 0.6964, 0.8118], ["O", 0.3153, 0.657, 0.963], ["O", 0.6905, 0.7356, 0.7057], ["Hf", 0.3731, 0.342, 0.8042], ["O", 0.4639, 0.0089, 0.8509], ["O", 0.0054, 0.9996, 0.6524], ["Hf", 0.4567, 0.2361, 0.7432], ["O", 0.6254, 0.9926, 0.7118], ["O", 0.1767, 0.8256, 0.6541], ["O", 0.4724, 0.1652, 0.9103], ["O", 0.4865, 0.9975, 0.6533], ["O", 0.6964, 0.8512, 0.6539], ["O", 0.6648, 0.3353, 0.9619], ["O", 0.9086, 0.034, 0.7161], ["Y", 0.9356, 0.354, 0.8713], ["O", 0.8294, 0.6578, 0.8414], ["O", 0.8225, 0.8274, 0.8936], ["Y", 0.0289, 0.1793, 0.9366], ["Hf", 0.8128, 0.5021, 0.9324], ["O", 0.8314, 0.1442, 0.8386], ["Hf", 0.5094, 0.198, 0.8661], ["Y", 0.6263, 0.0719, 0.8096], ["O", 0.6714, 0.3293, 0.6559], ["Hf", 0.1728, 0.6448, 0.9339], ["O", 0.16, 0.5089, 0.7925], ["O", 0.9925, 0.5105, 0.9613], ["O", 0.0402, 0.5905, 0.7143], ["O", 0.6481, 0.9859, 0.8972], ["O", 0.7808, 0.2849, 0.7134], ["O", 0.67, 0.855, 0.9632], ["Hf", 0.3033, 0.4993, 0.8751], ["O", 0.1588, 0.1996, 0.8142], ["O", 0.024, 0.9118, 0.7682], ["O", 0.4816, 0.0845, 0.7681], ["O", 0.5014, 0.5144, 0.6539], ["Hf", 0.0345, 0.737, 0.7438], ["O", 0.9877, 0.4975, 0.8329], ["O", 0.8087, 0.2691, 0.7818], ["Hf", 0.6508, 0.145, 0.6801], ["O", 0.4298, 0.815, 0.796], ["O", 0.3679, 0.2295, 0.8449], ["O", 0.6472, 0.5019, 0.9121]]}, "structure_after_r2scan": {"lattice_angstrom": [[9.228, 5.328, 0.0], [-9.228, 5.328, 0.0], [0.0, 0.0, 44.453]], "sites_fractional": [["Si", 0.9998, 0.499, 0.6169], ["Si", 0.1677, 0.8303, 0.6163], ["Si", 0.0049, 0.0027, 0.6159], ["Si", 0.1668, 0.333, 0.6164], ["Si", 0.3385, 0.668, 0.6142], ["Si", 0.3323, 0.1648, 0.6162], ["Si", 0.5015, 0.5043, 0.6178], ["Si", 0.6757, 0.8377, 0.6169], ["Si", 0.4971, 0.9984, 0.6159], ["Si", 0.667, 0.3317, 0.6182], ["Si", 0.8366, 0.6687, 0.6188], ["Si", 0.8319, 0.1648, 0.617], ["C", 0.1675, 0.6648, 0.6022], ["C", 0.3319, 0.9983, 0.6021], ["C", 0.169, 0.1677, 0.6018], ["C", 0.335, 0.5002, 0.6018], ["C", 0.5062, 0.8363, 0.6025], ["C", 0.5013, 0.3345, 0.6042], ["C", 0.6704, 0.6682, 0.6035], ["C", 0.8379, 0.0027, 0.6022], ["C", 0.6652, 0.1662, 0.6026], ["C", 0.8331, 0.5003, 0.6041], ["C", 0.0018, 0.8323, 0.603], ["C", 0.9987, 0.3328, 0.6031], ["Si", 0.1662, 0.6659, 0.5597], ["Si", 0.3327, 0.9996, 0.5597], ["Si", 0.167, 0.1668, 0.5597], ["Si", 0.3336, 0.4996, 0.5598], ["Si", 0.5019, 0.8342, 0.5598], ["Si", 0.5003, 0.3336, 0.5606], ["Si", 0.6675, 0.6669, 0.5605], ["Si", 0.8341, 0.0005, 0.5599], ["Si", 0.6662, 0.1668, 0.5601], ["Si", 0.8328, 0.5, 0.5606], ["Si", 1.0, 0.8327, 0.5602], ["Si", 0.9995, 0.3331, 0.5603], ["C", 0.1667, 0.5, 0.5458], ["C", 0.3333, 0.8333, 0.5458], ["C", 0.1667, 1.0, 0.5458], ["C", 0.3333, 0.3333, 0.5458], ["C", 0.5, 0.6667, 0.5458], ["C", 0.5, 0.1667, 0.5458], ["C", 0.6667, 0.5, 0.5458], ["C", 0.8333, 0.8333, 0.5458], ["C", 0.6667, 1.0, 0.5458], ["C", 0.8333, 0.3333, 0.5458], ["C", 0.0, 0.6667, 0.5458], ["C", 0.0, 0.1667, 0.5458], ["Si", 0.1667, 0.5, 0.5032], ["Si", 0.3333, 0.8333, 0.5032], ["Si", 0.1667, 1.0, 0.5032], ["Si", 0.3333, 0.3333, 0.5032], ["Si", 0.5, 0.6667, 0.5032], ["Si", 0.5, 0.1667, 0.5032], ["Si", 0.6667, 0.5, 0.5032], ["Si", 0.8333, 0.8333, 0.5032], ["Si", 0.6667, 1.0, 0.5032], ["Si", 0.8333, 0.3333, 0.5032], ["Si", 0.0, 0.6667, 0.5032], ["Si", 0.0, 0.1667, 0.5032], ["C", 0.1667, 0.6667, 0.489], ["C", 0.3333, 0.0, 0.489], ["C", 0.1667, 0.1667, 0.489], ["C", 0.3333, 0.5, 0.489], ["C", 0.5, 0.8333, 0.489], ["C", 0.5, 0.3333, 0.489], ["C", 0.6667, 0.6667, 0.489], ["C", 0.8333, 0.0, 0.489], ["C", 0.6667, 0.1667, 0.489], ["C", 0.8333, 0.5, 0.489], ["C", 0.0, 0.8333, 0.489], ["C", 0.0, 0.3333, 0.489], ["Si", 0.1667, 0.6667, 0.4465], ["Si", 0.3333, 0.0, 0.4465], ["Si", 0.1667, 0.1667, 0.4465], ["Si", 0.3333, 0.5, 0.4465], ["Si", 0.5, 0.8333, 0.4465], ["Si", 0.5, 0.3333, 0.4465], ["Si", 0.6667, 0.6667, 0.4465], ["Si", 0.8333, 0.0, 0.4465], ["Si", 0.6667, 0.1667, 0.4465], ["Si", 0.8333, 0.5, 0.4465], ["Si", 0.0, 0.8333, 0.4465], ["Si", 0.0, 0.3333, 0.4465], ["C", 1.0, 0.5, 0.4325], ["C", 0.1667, 0.8333, 0.4325], ["C", 0.0, 0.0, 0.4325], ["C", 0.1667, 0.3333, 0.4325], ["C", 0.3333, 0.6667, 0.4325], ["C", 0.3333, 0.1667, 0.4325], ["C", 0.5, 0.5, 0.4325], ["C", 0.6667, 0.8333, 0.4325], ["C", 0.5, 1.0, 0.4325], ["C", 0.6667, 0.3333, 0.4325], ["C", 0.8333, 0.6667, 0.4325], ["C", 0.8333, 0.1667, 0.4325], ["Si", 1.0, 0.5, 0.3899], ["Si", 0.1667, 0.8333, 0.3899], ["Si", 0.0, 0.0, 0.3899], ["Si", 0.1667, 0.3333, 0.3899], ["Si", 0.3333, 0.6667, 0.3899], ["Si", 0.3333, 0.1667, 0.3899], ["Si", 0.5, 0.5, 0.3899], ["Si", 0.6667, 0.8333, 0.3899], ["Si", 0.5, 1.0, 0.3899], ["Si", 0.6667, 0.3333, 0.3899], ["Si", 0.8333, 0.6667, 0.3899], ["Si", 0.8333, 0.1667, 0.3899], ["C", 0.1667, 0.6667, 0.3757], ["C", 0.3333, 0.0, 0.3757], ["C", 0.1667, 0.1667, 0.3757], ["C", 0.3333, 0.5, 0.3757], ["C", 0.5, 0.8333, 0.3757], ["C", 0.5, 0.3333, 0.3757], ["C", 0.6667, 0.6667, 0.3757], ["C", 0.8333, 0.0, 0.3757], ["C", 0.6667, 0.1667, 0.3757], ["C", 0.8333, 0.5, 0.3757], ["C", 0.0, 0.8333, 0.3757], ["C", 0.0, 0.3333, 0.3757], ["H", 0.1667, 0.6667, 0.3517], ["H", 0.3333, 0.0, 0.3517], ["H", 0.1667, 0.1667, 0.3517], ["H", 0.3333, 0.5, 0.3517], ["H", 0.5, 0.8333, 0.3517], ["H", 0.5, 0.3333, 0.3517], ["H", 0.6667, 0.6667, 0.3517], ["H", 0.8333, 0.0, 0.3517], ["H", 0.6667, 0.1667, 0.3517], ["H", 0.8333, 0.5, 0.3517], ["H", 0.0, 0.8333, 0.3517], ["H", 0.0, 0.3333, 0.3517], ["Si", 0.9969, 0.499, 0.9998], ["Si", 0.1619, 0.8257, 0.9998], ["Si", 0.0011, 0.9989, 0.999], ["Si", 0.1718, 0.3358, 0.0001], ["Si", 0.3307, 0.6641, 0.0001], ["Si", 0.3288, 0.1642, 0.0007], ["Si", 0.5005, 0.5056, 0.0002], ["Si", 0.6659, 0.8379, 0.9995], ["Si", 0.4904, 0.9954, 0.9996], ["Si", 0.6634, 0.3311, 0.9997], ["Si", 0.8287, 0.6654, 0.9989], ["Si", 0.8354, 0.1661, 1.0], ["C", 0.1637, 0.6629, 0.0144], ["C", 0.3269, 0.9965, 0.0142], ["C", 0.1651, 0.1662, 0.0144], ["C", 0.3342, 0.5014, 0.0147], ["C", 0.4967, 0.8326, 0.0137], ["C", 0.4981, 0.3337, 0.0133], ["C", 0.6668, 0.6701, 0.014], ["C", 0.8349, 0.0007, 0.0139], ["C", 0.6643, 0.1638, 0.0128], ["C", 0.8302, 0.4986, 0.0134], ["C", 0.9974, 0.8303, 0.013], ["C", 0.001, 0.3344, 0.0133], ["Si", 0.166, 0.6658, 0.0567], ["Si", 0.3317, 0.9989, 0.0566], ["Si", 0.1661, 0.1663, 0.0566], ["Si", 0.3336, 0.5003, 0.0568], ["Si", 0.4993, 0.833, 0.0563], ["Si", 0.4996, 0.3335, 0.0563], ["Si", 0.6669, 0.6675, 0.0564], ["Si", 0.8339, 0.0, 0.0563], ["Si", 0.6662, 0.1658, 0.0561], ["Si", 0.8328, 0.4998, 0.0563], ["Si", 0.9993, 0.8328, 0.0561], ["Si", 0.0004, 0.3336, 0.0563], ["C", 0.1667, 0.5, 0.0707], ["C", 0.3333, 0.8333, 0.0707], ["C", 0.1667, 1.0, 0.0707], ["C", 0.3333, 0.3333, 0.0707], ["C", 0.5, 0.6667, 0.0707], ["C", 0.5, 0.1667, 0.0707], ["C", 0.6667, 0.5, 0.0707], ["C", 0.8333, 0.8333, 0.0707], ["C", 0.6667, 1.0, 0.0707], ["C", 0.8333, 0.3333, 0.0707], ["C", 0.0, 0.6667, 0.0707], ["C", 0.0, 0.1667, 0.0707], ["Si", 0.1667, 0.5, 0.1133], ["Si", 0.3333, 0.8333, 0.1133], ["Si", 0.1667, 1.0, 0.1133], ["Si", 0.3333, 0.3333, 0.1133], ["Si", 0.5, 0.6667, 0.1133], ["Si", 0.5, 0.1667, 0.1133], ["Si", 0.6667, 0.5, 0.1133], ["Si", 0.8333, 0.8333, 0.1133], ["Si", 0.6667, 1.0, 0.1133], ["Si", 0.8333, 0.3333, 0.1133], ["Si", 0.0, 0.6667, 0.1133], ["Si", 0.0, 0.1667, 0.1133], ["C", 0.1667, 0.6667, 0.1275], ["C", 0.3333, 0.0, 0.1275], ["C", 0.1667, 0.1667, 0.1275], ["C", 0.3333, 0.5, 0.1275], ["C", 0.5, 0.8333, 0.1275], ["C", 0.5, 0.3333, 0.1275], ["C", 0.6667, 0.6667, 0.1275], ["C", 0.8333, 0.0, 0.1275], ["C", 0.6667, 0.1667, 0.1275], ["C", 0.8333, 0.5, 0.1275], ["C", 0.0, 0.8333, 0.1275], ["C", 0.0, 0.3333, 0.1275], ["Si", 0.1667, 0.6667, 0.1699], ["Si", 0.3333, 0.0, 0.1699], ["Si", 0.1667, 0.1667, 0.1699], ["Si", 0.3333, 0.5, 0.1699], ["Si", 0.5, 0.8333, 0.1699], ["Si", 0.5, 0.3333, 0.1699], ["Si", 0.6667, 0.6667, 0.1699], ["Si", 0.8333, 0.0, 0.1699], ["Si", 0.6667, 0.1667, 0.1699], ["Si", 0.8333, 0.5, 0.1699], ["Si", 0.0, 0.8333, 0.1699], ["Si", 0.0, 0.3333, 0.1699], ["C", 1.0, 0.5, 0.184], ["C", 0.1667, 0.8333, 0.184], ["C", 0.0, 0.0, 0.184], ["C", 0.1667, 0.3333, 0.184], ["C", 0.3333, 0.6667, 0.184], ["C", 0.3333, 0.1667, 0.184], ["C", 0.5, 0.5, 0.184], ["C", 0.6667, 0.8333, 0.184], ["C", 0.5, 1.0, 0.184], ["C", 0.6667, 0.3333, 0.184], ["C", 0.8333, 0.6667, 0.184], ["C", 0.8333, 0.1667, 0.184], ["Si", 1.0, 0.5, 0.2266], ["Si", 0.1667, 0.8333, 0.2266], ["Si", 0.0, 0.0, 0.2266], ["Si", 0.1667, 0.3333, 0.2266], ["Si", 0.3333, 0.6667, 0.2266], ["Si", 0.3333, 0.1667, 0.2266], ["Si", 0.5, 0.5, 0.2266], ["Si", 0.6667, 0.8333, 0.2266], ["Si", 0.5, 1.0, 0.2266], ["Si", 0.6667, 0.3333, 0.2266], ["Si", 0.8333, 0.6667, 0.2266], ["Si", 0.8333, 0.1667, 0.2266], ["C", 0.1667, 0.6667, 0.2408], ["C", 0.3333, 0.0, 0.2408], ["C", 0.1667, 0.1667, 0.2408], ["C", 0.3333, 0.5, 0.2408], ["C", 0.5, 0.8333, 0.2408], ["C", 0.5, 0.3333, 0.2408], ["C", 0.6667, 0.6667, 0.2408], ["C", 0.8333, 0.0, 0.2408], ["C", 0.6667, 0.1667, 0.2408], ["C", 0.8333, 0.5, 0.2408], ["C", 0.0, 0.8333, 0.2408], ["C", 0.0, 0.3333, 0.2408], ["H", 0.1667, 0.6667, 0.2648], ["H", 0.3333, 0.0, 0.2648], ["H", 0.1667, 0.1667, 0.2648], ["H", 0.3333, 0.5, 0.2648], ["H", 0.5, 0.8333, 0.2648], ["H", 0.5, 0.3333, 0.2648], ["H", 0.6667, 0.6667, 0.2648], ["H", 0.8333, 0.0, 0.2648], ["H", 0.6667, 0.1667, 0.2648], ["H", 0.8333, 0.5, 0.2648], ["H", 0.0, 0.8333, 0.2648], ["H", 0.0, 0.3333, 0.2648], ["O", 0.5584, 0.356, 0.7838], ["Y", 0.6257, 0.6048, 0.7476], ["Y", 0.6528, 0.12, 0.9352], ["Y", 0.441, 0.3418, 0.933], ["Hf", 0.1836, 0.637, 0.6796], ["Hf", 0.4469, 0.8272, 0.8776], ["O", 0.058, 0.8721, 0.7088], ["Hf", 0.9238, 0.7951, 0.8098], ["O", 0.1587, 0.8047, 0.9627], ["O", 0.1404, 0.983, 0.889], ["O", 0.3018, 0.6647, 0.8489], ["Hf", 0.0844, 0.0707, 0.7418], ["Y", 0.2619, 0.9805, 0.9313], ["O", 0.7973, 0.3217, 0.9096], ["O", 0.1241, 0.3358, 0.8524], ["O", 0.8095, 0.153, 0.6534], ["O", 0.0129, 0.0051, 0.9621], ["O", 0.2236, 0.7404, 0.7621], ["O", 0.2816, 0.2024, 0.766], ["O", 0.1863, 0.3393, 0.9635], ["Y", 0.3312, 0.3487, 0.6818], ["O", 0.5059, 0.5189, 0.9633], ["O", 0.25, 0.1408, 0.7118], ["O", 0.3168, 0.8278, 0.7051], ["O", 0.9876, 0.6472, 0.9071], ["O", 0.5109, 0.4071, 0.7207], ["O", 0.6861, 0.2837, 0.8435], ["O", 0.2793, 0.3032, 0.8961], ["O", 0.4733, 0.7083, 0.7384], ["O", 0.3253, 0.1541, 0.6535], ["Hf", 0.809, 0.1341, 0.741], ["O", 0.3485, 0.6807, 0.6509], ["O", 0.9707, 0.6459, 0.7881], ["Hf", 0.7949, 0.9636, 0.8685], ["O", 0.8152, 0.6524, 0.9617], ["O", 0.0026, 0.5114, 0.6546], ["Hf", 0.1661, 0.667, 0.8129], ["O", 0.9566, 0.9456, 0.8431], ["O", 0.1692, 0.3305, 0.6523], ["O", 0.8225, 0.5902, 0.7359], ["O", 0.4708, 0.9955, 0.9631], ["O", 0.9674, 0.1339, 0.8889], ["O", 0.4602, 0.6579, 0.898], ["Hf", 0.2815, 0.9921, 0.6847], ["O", 0.3027, 0.8158, 0.9081], ["Y", 0.7843, 0.4382, 0.8064], ["Y", 0.8215, 0.4912, 0.6907], ["O", 0.7088, 0.718, 0.7947], ["O", 0.1057, 0.803, 0.8354], ["Y", 0.2523, 0.538, 0.7488], ["O", 0.0229, 0.2163, 0.7566], ["O", 0.4161, 0.5112, 0.7792], ["O", 0.4747, 0.1253, 0.7051], ["O", 0.6095, 0.8388, 0.8439], ["O", 0.6741, 0.9745, 0.7679], ["O", 0.4265, 0.4964, 0.8375], ["Hf", 0.9757, 0.7765, 0.875], ["O", 0.845, 0.1692, 0.9625], ["O", 0.2753, 0.5262, 0.6997], ["Y", 0.653, 0.7038, 0.93], ["O", 0.3252, 0.1605, 0.9634], ["O", 0.8458, 0.6764, 0.6568], ["Hf", 0.1451, 0.1475, 0.8604], ["O", 0.136, 0.4808, 0.9034], ["Y", 0.0093, 0.2813, 0.8056], ["Hf", 0.8738, 0.8636, 0.6833], ["Y", 0.5192, 0.7423, 0.6877], ["Hf", 0.4549, 0.8842, 0.749], ["Hf", 0.5131, 0.6795, 0.8121], ["O", 0.3148, 0.6533, 0.9633], ["O", 0.6976, 0.7251, 0.7062], ["Hf", 0.369, 0.3272, 0.8044], ["O", 0.4644, 0.9964, 0.851], ["O", 0.0076, 0.9967, 0.6525], ["Hf", 0.4535, 0.2243, 0.7435], ["O", 0.6229, 0.9806, 0.7113], ["O", 0.1768, 0.8212, 0.6539], ["O", 0.474, 0.1579, 0.9099], ["O", 0.4823, 0.9971, 0.6532], ["O", 0.6969, 0.8461, 0.6541], ["O", 0.6629, 0.3294, 0.962], ["O", 0.9077, 0.0247, 0.716], ["Y", 0.9271, 0.3379, 0.871], ["O", 0.8299, 0.6424, 0.8417], ["O", 0.82, 0.8139, 0.8935], ["Y", 0.0267, 0.179, 0.9367], ["Hf", 0.8122, 0.4945, 0.9329], ["O", 0.8267, 0.1286, 0.8384], ["Hf", 0.506, 0.1841, 0.8659], ["Y", 0.624, 0.0555, 0.8093], ["O", 0.6733, 0.3244, 0.656], ["Hf", 0.171, 0.6357, 0.9342], ["O", 0.1636, 0.4975, 0.7925], ["O", 0.9914, 0.5063, 0.9618], ["O", 0.0431, 0.58, 0.7144], ["O", 0.6464, 0.9717, 0.8977], ["O", 0.7833, 0.2751, 0.7132], ["O", 0.6675, 0.8506, 0.9632], ["Hf", 0.2957, 0.4858, 0.8756], ["O", 0.1545, 0.188, 0.8146], ["O", 0.0195, 0.8971, 0.7683], ["O", 0.4796, 0.0693, 0.7672], ["O", 0.4985, 0.5137, 0.6545], ["Hf", 0.0321, 0.7229, 0.7439], ["O", 0.9858, 0.4807, 0.832], ["O", 0.8042, 0.2551, 0.7819], ["Hf", 0.6516, 0.1357, 0.68], ["O", 0.4304, 0.801, 0.796], ["O", 0.3647, 0.2154, 0.8447], ["O", 0.6487, 0.4963, 0.9122]]}, "definitions": "The barrier for holes is the channel's valence edge less the insulator's, and that for electrons is the insulator's conduction edge less the channel's. By our own rule, the glass's valence edge passes over one filled level for every 20 anions, which in oxides usually puts it 0.2 to 0.7 eV under the highest, and with nitrogen can put it further. Its conduction edge passes over up to as many empty levels that are spread over fewer than ten atoms.", "run_times": ["r²SCAN and HSE06 on the channel's crystal (8 atoms): 8 s on 16 vCPUs (Intel Xeon).", "melt, quench and vibrations of the glass with PET-MAD, 6 runs (98 atoms): 840 to 2,574 s each on 4 vCPUs (AMD EPYC, Intel Xeon).", "r²SCAN relaxation of the glass in the DFT code, 6 runs (98 atoms): 110 to 1,325 s each on 16 vCPUs (AMD EPYC, Intel Xeon).", "levels of the glass in the DFT code, once with HSE06 and twice with dielectric-dependent PBE0, 6 runs (98 atoms): 412 to 1,794 s each on 16 vCPUs (AMD EPYC, Intel Xeon).", "melt and quench of the insulator on the channel with PET-MAD, 10 runs (278 atoms): 1,078 to 1,983 s each on 16 vCPUs (AMD EPYC).", "r²SCAN relaxation of the stack in the DFT code, 10 runs (374 atoms): 321 to 508 s each on 16 vCPUs (Intel Xeon)."]}